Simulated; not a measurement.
{"series": "W((CH3)3CN)(N(CH3)2)* → W((CH3)3CN)* + N(CH3)2*, on the clean faces of conductors", "what_changes": "the face", "about": "These values are gathered from the members' own records, and the series may have further members that aren't given here. A pair of members is compared in the methods that have both. The methods disagree on it if two put it in opposite orders, each by more than any stated margin, and it's otherwise too close to tell if one is within that margin. Signs are counted likewise. A percentage is null where the mean size is within the margin. Agreement between methods doesn't show that they're right.", "quantities": [{"quantity": "the reaction's energy, in eV", "methods_and_checks": ["Plane-wave PAW DFT. rev-vdW-DF2 made the structures and vibrations, from starts that learned potentials proposed, and r²SCAN+rVV10, optB88-vdW and RPBE are single points on those structures. optB88-vdW is close kin to rev-vdW-DF2, so their agreement shows little, and RPBE has no dispersion, so it binds large fragments too weakly. A star marks what is adsorbed. Each fragment is alone in its cell on a clean face, where a film that grows is crowded and rough. Energies are electronic, with no zero-point energy unless they say so. Against 9 binding energies of H, O and small molecules on Ru, Rh and Ir, derived from measurements, the mean absolute error was 0.33 eV (29% of the mean size) in rev-vdW-DF2, 0.49 (43%) in r²SCAN+rVV10, 0.33 (29%) in optB88-vdW and 0.29 (25%) in RPBE. In rev-vdW-DF2, all of them were too strong. RPBE's error is mostly that of NH₃ and two alkanes, which it binds too weakly or not at all. In rev-vdW-DF2, 7 differences between them of over 0.2 eV (0.61 on average) were 25% off, and 100% had the right sign. So rev-vdW-DF2 missed our pass mark (0.2 eV and 25%, with differences under 50% off and 85% right in sign). Trends between faces are barely tested. No measured case had a halogen, a precursor or a large ligand, or was on Mo or a compound. In all 26 whole reactions that were checked against tabulated enthalpies (of metal halides, carbonyls and RuO₄), all four methods put the way from the gaseous precursor to the film too far uphill, by a mean 1.6 to 1.9 eV a molecule (47% to 57% of the mean size). Their spread doesn't show this error, and how it's shared among the steps is unknown."], "members": [{"member": "W(110)", "note": "W((CH3)3CN)* has a ligand that touches its W only by another atom than the usual N, which is 3.53 Å away. W((CH3)3CN)* is 0.68 eV higher in rev-vdW-DF2 in the lowest pose found with no bond past the usual limit.", "rev-vdW-DF2": 0.18, "r²SCAN+rVV10": 0.09, "optB88-vdW": 0.29, "RPBE": 0.51}, {"member": "tetragonal WSi₂(112)", "rev-vdW-DF2": 0.0, "r²SCAN+rVV10": 0.01, "optB88-vdW": 0.0, "RPBE": -0.54}], "agreement": {"margin": 0.05, "all methods but RPBE": {"on_each_member's_sign": {"agree": 1, "disagree": 0, "too_close_to_tell": 1}, "on_each_pair's_order": {"agree": 1, "disagree": 0}}, "all methods": {"on_each_member's_sign": {"agree": 1, "disagree": 0, "too_close_to_tell": 1}, "on_each_pair's_order": {"agree": 1, "disagree": 0}}, "r²SCAN+rVV10 against rev-vdW-DF2": {"on_each_member's_sign": {"agree": 1, "disagree": 0, "too_close_to_tell": 1}, "on_each_pair's_order": {"agree": 1, "disagree": 0}, "mean_difference": -0.04, "mean_absolute_difference_as_percent_of_the_mean_size": 55.6, "mean_absolute_difference_in_changes_between_members_as_percent_of_their_mean_size": 55.6}, "optB88-vdW against rev-vdW-DF2": {"on_each_member's_sign": {"agree": 1, "disagree": 0, "too_close_to_tell": 1}, "on_each_pair's_order": {"agree": 1, "disagree": 0}, "mean_difference": 0.055, "mean_absolute_difference_as_percent_of_the_mean_size": 61.1, "mean_absolute_difference_in_changes_between_members_as_percent_of_their_mean_size": 61.1}, "RPBE against rev-vdW-DF2": {"on_each_member's_sign": {"agree": 1, "disagree": 0, "too_close_to_tell": 1}, "on_each_pair's_order": {"agree": 1, "disagree": 0}, "mean_difference": -0.105, "mean_absolute_difference_as_percent_of_the_mean_size": 483.3, "mean_absolute_difference_in_changes_between_members_as_percent_of_their_mean_size": 483.3}}}, {"quantity": "the barrier, as the rise from the reactants to the highest of them, the top and the products, in eV", "methods_and_checks": ["Plane-wave PAW DFT. rev-vdW-DF2 made the structures and vibrations, from starts that learned potentials proposed, and r²SCAN+rVV10, optB88-vdW and RPBE are single points on those structures. optB88-vdW is close kin to rev-vdW-DF2, so their agreement shows little, and RPBE has no dispersion, so it binds large fragments too weakly. A star marks what is adsorbed. Each fragment is alone in its cell on a clean face, where a film that grows is crowded and rough. Energies are electronic, with no zero-point energy unless they say so. Against 15 barriers of small molecules on Ru, Rh, Ir and NiAl, derived from measurements (three are those of functionals that match molecular beams, one of them RPBE), the mean absolute error was 0.41 eV (46% of the mean size) in rev-vdW-DF2, 0.50 (55%) in r²SCAN+rVV10, 0.35 (39%) in optB88-vdW and 0.16 (18%) in RPBE. On average rev-vdW-DF2 put the 7 from the gas 0.56 eV (77%) too low, the 5 splittings on the surface 0.29 eV (31%) too low and the 3 recombinations 0.28 eV (22%) too high. In rev-vdW-DF2, 29 differences between them of over 0.2 eV (0.87 on average) were 58% off, and 86% had the right sign. So rev-vdW-DF2 missed our pass mark (0.2 eV and 25%, with differences under 50% off and 85% right in sign). RPBE met it. Trends between faces are barely tested. No measured case had a halogen, a precursor or a large ligand, or was on Mo or a silicide. In all 26 whole reactions that were checked against tabulated enthalpies (of metal halides, carbonyls and RuO₄), all four methods put the way from the gaseous precursor to the film too far uphill, by a mean 1.6 to 1.9 eV a molecule (47% to 57% of the mean size). Their spread doesn't show this error, and how it's shared among the steps is unknown."], "members": [{"member": "W(110)", "note": "W((CH3)3CN)* has a ligand that touches its W only by another atom than the usual N, which is 3.53 Å away. W((CH3)3CN)* is 0.68 eV higher in rev-vdW-DF2 in the lowest pose found with no bond past the usual limit.", "rev-vdW-DF2": 1.25, "r²SCAN+rVV10": 1.31, "optB88-vdW": 1.26, "RPBE": 1.3}, {"member": "tetragonal WSi₂(112)", "rev-vdW-DF2": 0.53, "r²SCAN+rVV10": 0.63, "optB88-vdW": 0.5, "RPBE": 0.27}], "agreement": {"margin": 0.05, "all methods but RPBE": {"on_each_member's_sign": {"agree": 2, "disagree": 0}, "on_each_pair's_order": {"agree": 1, "disagree": 0}}, "all methods": {"on_each_member's_sign": {"agree": 2, "disagree": 0}, "on_each_pair's_order": {"agree": 1, "disagree": 0}}, "r²SCAN+rVV10 against rev-vdW-DF2": {"on_each_member's_sign": {"agree": 2, "disagree": 0}, "on_each_pair's_order": {"agree": 1, "disagree": 0}, "mean_difference": 0.08, "mean_absolute_difference_as_percent_of_the_mean_size": 9.0, "mean_absolute_difference_in_changes_between_members_as_percent_of_their_mean_size": 5.6}, "optB88-vdW against rev-vdW-DF2": {"on_each_member's_sign": {"agree": 2, "disagree": 0}, "on_each_pair's_order": {"agree": 1, "disagree": 0}, "mean_difference": -0.01, "mean_absolute_difference_as_percent_of_the_mean_size": 2.2, "mean_absolute_difference_in_changes_between_members_as_percent_of_their_mean_size": 5.6}, "RPBE against rev-vdW-DF2": {"on_each_member's_sign": {"agree": 2, "disagree": 0}, "on_each_pair's_order": {"agree": 1, "disagree": 0}, "mean_difference": -0.105, "mean_absolute_difference_as_percent_of_the_mean_size": 17.4, "mean_absolute_difference_in_changes_between_members_as_percent_of_their_mean_size": 43.1}}}]}